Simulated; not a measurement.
{"formula": "La5AgSn2", "space_group": "I4/mmm", "property": "relaxed structure and formation energy", "method": {"name": "r²SCAN", "program": "dft", "known_error": "On alloys and other crystals with few anions or none in our tests, it missed measured formation enthalpies by 0.05 eV per atom and volumes by 1.5% on average. Its competing phases and elements may have used any of our builds. Put on one zero, their energies agreed within 0.13 meV per atom in nine of ten, but about one magnetic run in fifty ended in another state."}, "notes": ["A learned potential took the relaxation's first steps, and DFT finished it. No distortion of lower symmetry was looked for, except any that an order of spins or orbitals brings, so the crystal may be unstable against one.", "The values with spin–orbit coupling rest on a further run, with no atom moved. All the others leave it out.", "The hull is built from a list of measured and predicted phases of these elements, in the same method. Most of those were relaxed by a learned potential and then loosely by DFT, which in a few left the potential's cell as it was.", "In our tests the cohesive energies of 22 transition metals missed by 0.4 eV per atom on average, and a compound carries its elements' errors in proportion.", "The states at the Fermi level are averaged over about 0.1 eV.", "A label such as La1 counts that element's sites, in the structure's order.", "The formation energy is relative to double hcp La, fcc Ag and grey Sn.", "Our list of phases has no other structure of this formula, so none was compared.", "r²SCAN puts grey tin, the reference for Sn, about 0.1 eV per atom too far below white tin, the metal (against the real difference in Mehl et al., arXiv:2010.07168). So a metal's formation energy can be about 0.1 eV too high for each Sn atom, as our fit to measured intermetallics also finds, with a wide scatter. That changes its energy above the hull only where elemental Sn is a competing phase."], "structure": {"cell": {"a": 7.282, "c": 9.237}, "sites": [["La", "2a", 0, 0, 0], ["La", "8f", 0.25, 0.25, 0.25], ["Ag", "2b", 0, 0, 0.5], ["Sn", "4c", 0, 0.5, 0]], "relaxed_in": "r²SCAN", "before_relaxation": {"source": "a calculated one from the Alexandria database", "space_group": "I4/mmm", "cell": {"a": 7.273, "c": 9.224}, "sites": [["La", "2a", 0, 0, 0], ["La", "8f", 0.25, 0.25, 0.25], ["Ag", "2b", 0, 0, 0.5], ["Sn", "4c", 0, 0.5, 0]]}}, "values": {"formation_energy_eV_per_atom": -0.507, "energy_above_hull_meV_per_atom": 116, "cohesive_energy_eV_per_atom": 4.14, "band_gap_eV": 0.0, "states_at_fermi_level_per_eV_per_atom": 1.02, "unenhanced_sommerfeld_coefficient_mJ_per_K2_per_mol_of_atoms": 2.4, "density_g_per_cm3": 7.05, "volume_Å3_per_atom": 30.61, "magnetic_order": "none", "list_of_orders": [{"order": "parallel spins (0.2 μB on only half of the La)", "energy_meV_per_magnetic_atom": -1.2}, {"order": "parallel spins", "energy_meV_per_magnetic_atom": -1.1}, {"order": "no moments", "energy_meV_per_magnetic_atom": 0}], "formation_energy_with_spin_orbit_eV_per_atom": -0.507, "band_gap_with_spin_orbit_eV": 0.0, "states_at_fermi_level_with_spin_orbit_per_eV_per_atom": 1.02, "dimensions_of_bonding": 3, "is_polar": false, "nearest_neighbours_Å": {"La–Ag": 3.46, "La–La": 3.46, "La–Sn": 3.46}, "neighbours": {"La1": "8 La at 3.46 Å and 4 Sn at 3.64 Å [cuboctahedron]", "La2": "6 La (2 at 3.46 and 4 at 3.64 Å), 2 Ag at 3.46 Å and 4 Sn at 3.46 Å [cuboctahedron]", "Ag": "8 La at 3.46 Å and 4 Sn at 3.64 Å [cuboctahedron]", "Sn": "10 La (8 at 3.46 and 2 at 3.64 Å) and 2 Ag at 3.64 Å [cuboctahedron]"}, "lowest_mixture_of_other_formulas": [{"formula": "La5Sn3", "space_group": "I4/mcm", "share_of_atoms": 0.667, "formation_energy_eV_per_atom": -0.832, "structure_is_from": "the Materials Project"}, {"formula": "La2Ag", "space_group": "Pnma", "share_of_atoms": 0.25, "formation_energy_eV_per_atom": -0.181, "structure_is_by_analogy": true}, {"formula": "LaAg", "space_group": "Pnma", "share_of_atoms": 0.083, "formation_energy_eV_per_atom": -0.268, "structure_is_by_analogy": true}], "energy_above_that_mixture_meV_per_atom": 116}, "notes_on_the_results": {"notes": ["This is the lowest state found from ten collinear starts. The list's distances and energies, per magnetic atom, are from rougher runs with fewer k-points, on the structure relaxed from parallel spins. The differences below zero are too small for those runs to tell, and the lowest had no final run. The atoms that count as magnetic here are 9/10 of the La."]}, "run_times": {"relaxation_and_ground_state": ["The learned potential PET-MAD, first guess at the structure, which DFT may not use (8 atoms): 10 s on 4 vCPUs (Intel Xeon).", "r²SCAN single point, 15 runs (8 atoms): from 13 s (192 k-points, light settings) to 2.5 min (7×7×7 k-mesh, spin-polarised) on 4 vCPUs (Intel Xeon), summing to 13 min.", "r²SCAN single point, 12 runs (spin-polarised, light settings): from 13 s (8 atoms, 192 k-points) to 1.9 min (16 atoms, 96 k-points) on 16 vCPUs, summing to 11 min.", "r²SCAN relaxation (8 atoms, 192 k-points, 4 steps): 23 s on 4 vCPUs (Intel Xeon).", "r²SCAN single point with band energies (8 atoms, 192 k-points, bands at 106 k-points): 15 s on 16 vCPUs (Intel Xeon).", "r²SCAN single point with density of states (8 atoms, 5×5×5 k-mesh, 10×10×10 k-mesh for the density of states): 38 s on 4 vCPUs (Intel Xeon).", "r²SCAN+SOC single point with density of states (8 atoms, 5×5×5 k-mesh, 10×10×10 k-mesh for the density of states): 23 s on 16 vCPUs (AMD EPYC).", "Together these used 4.1 vCPU-hours."]}}